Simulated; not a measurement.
{"molecule": "Ta(SH)5", "what": "How pentakis(sulfanyl)tantalum ionises, takes up an electron and breaks into ions, in the gas", "formula": "H5S5Ta", "ligands": {"SH": "sulfanyl"}, "about": "Each species is calculated as one molecule in vacuum, in its lowest form found. Molecules are chosen to fill series, and some have never been made.", "series": ["The ions of TaX5, in the gas", "The ions of Ta(SH)ₙ, in the gas", "Ions by the loss of X from TaX5, in the gas", "Ions by the loss of SH from Ta(SH)ₙ, in the gas"], "method": {"program": "PySCF 2.15.1, with density fitting. Our own code converges most of its orbitals, by direct minimisation, moves the atoms, and does some of its sums in a faster order.", "structures": "Relaxed in ωB97X-D3(BJ) and def2-TZVP (def2-SVP on C and H past 12 atoms), with core potentials beyond Kr, and with diffuse s and p functions for an anion. Differences of its forces gave the harmonic vibrations. Hirshfeld's charges and spins rest on spherical, spin-restricted Hartree–Fock atoms in their ground configurations, with fractional fillings.", "search": "A neutral's shapes, conformers and spins were searched with the learned potential OrbMol-v2, and then with DFT. Each ion was relaxed in its likely spins, first in def2-SVP, from the neutral's structure, from forms that the potential proposed and, with up to 8 atoms, from stretched and bent ones. It's the lowest form that any start reached, even if its bonds changed. Other isomers weren't searched for, and may lie lower.", "energies": "Differences of single points on those structures, with all electrons and scalar relativity (X2C), in x2c-TZVPPall with diffuse s, p and d functions (on H, x2c-TZVPall with a diffuse s). Each electronic state is the lowest found in ωB97X-D3(BJ), and the other methods start from it. Open shells are unrestricted, and so is a singlet where that was found to lower it. The main method is ωB97M-V, whose VV10 term is added after convergence, and B2GP-PLYP is a double hybrid. Each species has the spin that is lowest in ωB97M-V, unless all three other functionals put another lower. PBE0, and r²SCAN more so, tend to spread a hole or an extra electron too widely, which makes such ions too stable. An anion counts only if it holds its electron, in ωB97M-V and at its own structure, since the energy of one that doesn't depends on the basis.", "CCSD(T)": "On BHandHLYP's determinant of the same state, in x2c-QZVPPall with diffuse s to f functions (on H, x2c-TZVPPall with diffuse s and p). The empty orbitals are cut to the natural ones with fillings over about 10⁻⁴, and MP2 adds the rest. The valence is correlated, with the outer core of groups 1 to 12 and the filled d shell of groups 13 and 14. It isn't extrapolated to a complete basis.", "shared_terms": "Every method's value includes the same spin–orbit shift, from two-component X2C with Boettger's screening, in a split-valence basis, with 30% exact and 70% non-collinear Slater exchange, whose spin part is scaled where a transition metal's spin would otherwise change. In tests that scaling itself lowered a state by up to 0.14 eV (2% of an ionisation energy), and which states had it isn't recorded. The shift can also miss much of a degenerate level's lowering, which matters most in small radicals of heavy metals. Adiabatic values and thresholds are for 0 K, with the same unscaled zero-point energies. Vertical ones have none. An affinity is positive where the anion lies below the neutral.", "neutrals_whose_search_was_refined_in_PBE0-D3(BJ)_in_dft": ["SH"]}, "checks_against_measurements": ["On 24 measured vertical ionisation energies of transition metals' compounds (d⁰ and d¹⁰ halides and oxides, metallocenes and two carbonyls), ωB97M-V is off by a mean of 0.22 eV (2.3%), which passes the limit of 5% that was set beforehand, as do its trends. It had no case like this one, so this counts as unchecked.", "On 23 measured adiabatic ionisation energies of transition metals' compounds (small oxides, carbonyls, Cp compounds and three monofluorides), ωB97M-V is off by a mean of 0.22 eV (2.9%), which passes the limit of 5% that was set beforehand, as do its trends. It had no case like this one, so this counts as unchecked.", "On 36 measured adiabatic electron affinities of transition metals' compounds (mostly oxides and carbonyls, with only two halides), ωB97M-V is off by a mean of 0.20 eV (9.8%), which passes the limit of 12% that was set beforehand, as do its trends. It had no case like this one, so this counts as unchecked.", "On 14 measured vertical detachment energies (two thirds of them of metal halides' closed-shell anions), ωB97M-V is off by a mean of 0.13 eV (2.7%), but that is too few to judge. It gave no value for 1 more. Its mean signed error is -2.0%, and its largest is 0.22 eV. Its differences between related molecules are 17% off, and 5 of the 5 that are clearly not zero have the right sign. The other methods' mean errors are PBE0-D3(BJ) 11.1% on 14, r²SCAN-D4 15.0% on 14, B2GP-PLYP-D3(BJ) 5.4% on 14, CCSD(T) 1.2% on 14.", "On 16 measured thresholds of dissociative ionisation (of halomethanes, three hydrides and three carbonyls), ωB97M-V is off by a mean of 0.25 eV (2.1%), which passes the limit of 3% that was set beforehand, as do its trends. It had no case like this one, so this counts as unchecked.", "Vertical affinities and the other thresholds have no check of their own."], "check_of_the_search": "120 of these molecules, of up to 25 atoms, were drawn at random and calculated again from other starts, with twice the search. Of 63 main-group ones, 59 kept their ionisation energies and adiabatic affinity within 0.05 eV (about 0.5% of an ionisation energy), and in 1 a value changed by over 0.2 eV or only one search found the ion. Of 57 with a transition metal, 54 kept their ionisation energies and adiabatic affinity within 0.05 eV (about 0.5% of an ionisation energy), and in none a value changed by over 0.2 eV or only one search found the ion.", "check_in_a_second_code": "Psi4 1.11 repeated ωB97M-V's single points for 56 small molecules drawn at random, from its own first guess and with no search for the electronic state. Of 99 adiabatic ionisation energies and affinities, 88 agree within 0.02 eV (about 0.2% of an ionisation energy, or 1% of an affinity), and 9 differ by over 0.1 eV. In 8 of those Psi4's total energies are the higher, as they would be if it stopped in a higher state. The median difference is 0.3 meV. ", "doubts": ["Some of these results are doubtful; see the notes after them."], "ionisation": {"vertical_ionisation_energy": {"eV": {"ωB97M-V": 9.44, "PBE0-D3(BJ)": 9.07, "r²SCAN-D4": 8.89, "B2GP-PLYP-D3(BJ)": 9.33, "CCSD(T)": 9.36}, "agreement": "They agree on its sign, and span 0.55 eV (6% of ωB97M-V's).", "of_which_eV": {"spin–orbit": 0.0}}, "adiabatic_ionisation_energy": {"eV": {"ωB97M-V": 8.45, "PBE0-D3(BJ)": 8.27, "r²SCAN-D4": 8.25, "B2GP-PLYP-D3(BJ)": 8.37, "CCSD(T)": 8.53}, "agreement": "They agree on its sign, and span 0.28 eV (3% of ωB97M-V's).", "of_which_eV": {"zero-point": 0.0, "spin–orbit": -0.02}}, "the_ion's_relaxation_from_the_neutral's_structure_in_ωB97M-V_eV": -0.97, "the_orbital_that_is_emptied_in_ωB97M-V": {"percent_on": {"S 3p": 98}, "rms_radius_Å": 2.6, "without_that_electron_it_is_a": "doublet"}}, "attachment": {"vertical_electron_affinity": {"eV": {"ωB97M-V": 2.28, "PBE0-D3(BJ)": 2.12, "r²SCAN-D4": 2.0, "B2GP-PLYP-D3(BJ)": 2.01, "CCSD(T)": 2.13}, "agreement": "They agree on its sign, and span 0.28 eV (12% of ωB97M-V's).", "of_which_eV": {"spin–orbit": 0.02}}, "adiabatic_electron_affinity": {"eV": {"ωB97M-V": 2.7, "PBE0-D3(BJ)": 2.53, "r²SCAN-D4": 2.43, "B2GP-PLYP-D3(BJ)": 2.44, "CCSD(T)": 2.59}, "agreement": "They agree on its sign, and span 0.27 eV (10% of ωB97M-V's).", "of_which_eV": {"zero-point": 0.01, "spin–orbit": 0.0}}, "anion's_vertical_detachment_energy": {"eV": {"ωB97M-V": 3.0, "PBE0-D3(BJ)": 2.86, "r²SCAN-D4": 2.73, "B2GP-PLYP-D3(BJ)": 2.74, "CCSD(T)": 2.86}, "agreement": "They agree on its sign, and span 0.27 eV (9% of ωB97M-V's).", "of_which_eV": {"spin–orbit": 0.01}}, "the_ion's_relaxation_from_the_neutral's_structure_in_ωB97M-V_eV": -0.42, "the_extra_electron's_orbital_in_the_relaxed_anion_in_ωB97M-V": {"percent_on": {"Ta 5d": 80, "H 1s": 8, "S 3p": 5, "beyond the free atoms' filled and partly filled shells": 4}, "rms_radius_Å": 1.7, "without_that_electron_it_is_a": "singlet"}}, "breaking": {"a_threshold_is": "The least energy that an electron has to bring, for two parts at rest in their lowest forms. An ion can appear later than that, since no barrier or rate of breaking is calculated, and attachment happens only at the molecule's resonances, which aren't calculated either. A negative threshold means that the step gives out energy. To break a bond into neutrals or an ion pair, an electron usually has to excite the molecule first, which can take several eV more than the energy given. Only the breaks that are listed were calculated, and another, such as one within a ligand or the loss of H2 or HX, may need less.", "breaks": [{"parts": [{"species": "Ta(SH)4", "name": "tetrakis(sulfanyl)tantalum", "spins": {"Ta(SH)4": "doublet", "Ta(SH)4⁺": "singlet", "Ta(SH)4⁻": "singlet"}, "in_ωB97M-V_eV": {"adiabatic ionisation energy": 6.94, "adiabatic electron affinity": 1.49}}, {"species": "SH", "name": "sulfanyl radical", "spins": {"SH": "doublet", "SH⁺": "triplet", "SH⁻": "singlet"}, "in_ωB97M-V_eV": {"adiabatic ionisation energy": 10.39, "adiabatic electron affinity": 2.27}}], "thresholds": [{"bond dissociation energy at 0 K": "Ta(SH)5 → Ta(SH)4 + SH", "eV": {"ωB97M-V": 2.43, "PBE0-D3(BJ)": 2.52, "r²SCAN-D4": 2.55, "B2GP-PLYP-D3(BJ)": 2.69, "CCSD(T)": 2.57}, "agreement": "They agree on its sign, and span 0.26 eV (11% of ωB97M-V's).", "of_which_eV": {"zero-point": -0.14, "spin–orbit": -0.03}}, {"dissociative ionisation": "e⁻ + Ta(SH)5 → Ta(SH)4⁺ + SH + 2 e⁻", "eV": {"ωB97M-V": 9.37, "PBE0-D3(BJ)": 9.38, "r²SCAN-D4": 9.31, "B2GP-PLYP-D3(BJ)": 9.39, "CCSD(T)": 9.4}, "agreement": "They agree on its sign, and span 0.09 eV (1% of ωB97M-V's).", "of_which_eV": {"zero-point": -0.14, "spin–orbit": -0.04}, "dissociation_energy_of_Ta(SH)5⁺_into_these_in_ωB97M-V_eV": 0.92}, {"dissociative ionisation": "e⁻ + Ta(SH)5 → Ta(SH)4 + SH⁺ + 2 e⁻", "eV": {"ωB97M-V": 12.81, "PBE0-D3(BJ)": 12.88, "r²SCAN-D4": 12.92, "B2GP-PLYP-D3(BJ)": 12.98, "CCSD(T)": 12.91}, "agreement": "They agree on its sign, and span 0.17 eV (1% of ωB97M-V's).", "of_which_eV": {"zero-point": -0.15, "spin–orbit": -0.01}, "dissociation_energy_of_Ta(SH)5⁺_into_these_in_ωB97M-V_eV": 4.37}, {"dissociative attachment": "e⁻ + Ta(SH)5 → Ta(SH)4⁻ + SH", "eV": {"ωB97M-V": 0.93, "PBE0-D3(BJ)": 1.14, "r²SCAN-D4": 1.24, "B2GP-PLYP-D3(BJ)": 1.36, "CCSD(T)": 1.09}, "agreement": "They agree on its sign, and span 0.43 eV (46% of ωB97M-V's).", "of_which_eV": {"zero-point": -0.12, "spin–orbit": -0.05}, "dissociation_energy_of_Ta(SH)5⁻_into_these_in_ωB97M-V_eV": 3.64}, {"dissociative attachment": "e⁻ + Ta(SH)5 → Ta(SH)4 + SH⁻", "eV": {"ωB97M-V": 0.16, "PBE0-D3(BJ)": 0.33, "r²SCAN-D4": 0.34, "B2GP-PLYP-D3(BJ)": 0.51, "CCSD(T)": 0.32}, "agreement": "They agree on its sign, and span 0.35 eV (219% of ωB97M-V's).", "of_which_eV": {"zero-point": -0.14, "spin–orbit": -0.01}, "dissociation_energy_of_Ta(SH)5⁻_into_these_in_ωB97M-V_eV": 2.86}, {"ion pair": "e⁻ + Ta(SH)5 → Ta(SH)4⁺ + SH⁻ + e⁻", "eV": {"ωB97M-V": 7.1, "PBE0-D3(BJ)": 7.19, "r²SCAN-D4": 7.1, "B2GP-PLYP-D3(BJ)": 7.21, "CCSD(T)": 7.15}, "agreement": "They agree on its sign, and span 0.11 eV (2% of ωB97M-V's).", "of_which_eV": {"zero-point": -0.14, "spin–orbit": -0.02}}]}], "notes": ["In ωB97M-V the lowest dissociative ionisation here is e⁻ + Ta(SH)5 → Ta(SH)4⁺ + SH + 2 e⁻, at 9.37 eV. It's the lowest in the other methods too.", "In ωB97M-V the lowest dissociative attachment here is e⁻ + Ta(SH)5 → Ta(SH)4 + SH⁻, at 0.16 eV. It's the lowest in the other methods too."]}, "structures": [{"species": "Ta(SH)5", "spin": "singlet", "starts_relaxed": {"by the learned potential": 40, "by DFT": 4}, "in_ωB97X-D3(BJ)": {"parts": [{"part": "Ta", "count": 1, "Hirshfeld_charge_e": 0.45}, {"part": "SH", "count": 1, "distances_Å": {"Ta–S": 2.35}, "Hirshfeld_charge_e": -0.07}, {"part": "SH", "count": 1, "distances_Å": {"Ta–S": 2.391}, "Hirshfeld_charge_e": -0.1}, {"part": "SH", "count": 1, "distances_Å": {"Ta–S": 2.378}, "Hirshfeld_charge_e": -0.08}, {"part": "SH", "count": 2, "distances_Å": {"Ta–S": 2.376}, "Hirshfeld_charge_e": -0.1}], "angles_degrees": {"S–Ta–S": [85, 86, 98, 103, 116, 128, 160]}, "zero_point_energy_eV": 1.309, "atoms_Å": "Ta 0.000 0.000 0.000; S -0.225 0.419 -2.302; H -0.972 -0.679 -2.500; S -1.975 -1.250 0.502; H -2.815 -0.310 0.039; S 2.061 1.141 0.326; H 2.690 0.481 -0.661; S 1.172 -1.982 0.586; H 0.237 -2.883 0.254; S -0.913 1.635 1.463; H -0.095 2.656 1.173"}}, {"species": "Ta(SH)5⁺", "spin": "doublet", "⟨S²⟩_in_ωB97M-V": 0.76, "starts_relaxed": {"by the learned potential": 36, "by DFT": 3}, "in_ωB97X-D3(BJ)": {"parts": [{"part": "Ta", "count": 1, "Hirshfeld_charge_e": 0.49, "Hirshfeld_spin": 0.03}, {"part": "SH", "count": 3, "distances_Å": {"Ta–S": 2.307}, "Hirshfeld_charge_e": 0.07, "Hirshfeld_spin": 0.0}, {"part": "SH", "count": 1, "distances_Å": {"Ta–S": 2.474}, "Hirshfeld_charge_e": 0.11, "Hirshfeld_spin": 0.42}, {"part": "SH", "count": 1, "distances_Å": {"Ta–S": 2.503}, "Hirshfeld_charge_e": 0.18, "Hirshfeld_spin": 0.55}], "angles_degrees": {"S–Ta–S": [64, 80, 96, 100, 101, 116, 121, 122, 144]}, "zero_point_energy_eV": 1.306, "atoms_Å": "Ta 0.000 0.000 0.000; S 1.626 1.508 0.636; H 1.144 2.464 -0.186; S -0.185 -0.365 -2.268; H -0.303 0.952 -2.533; S 0.964 -1.984 0.681; H 2.027 -1.768 -0.126; S -2.017 1.419 0.193; H -1.679 2.027 1.341; S -1.746 -0.813 1.598; H -2.489 -1.402 0.646"}}, {"species": "Ta(SH)5⁻", "spin": "doublet", "⟨S²⟩_in_ωB97M-V": 0.75, "starts_relaxed": {"by the learned potential": 36, "by DFT": 3}, "in_ωB97X-D3(BJ)": {"parts": [{"part": "Ta", "count": 1, "Hirshfeld_charge_e": 0.3, "Hirshfeld_spin": 0.77}, {"part": "SH", "count": 1, "distances_Å": {"Ta–S": 2.402}, "Hirshfeld_charge_e": -0.21, "Hirshfeld_spin": 0.01}, {"part": "SH", "count": 1, "distances_Å": {"Ta–S": 2.442}, "Hirshfeld_charge_e": -0.29, "Hirshfeld_spin": 0.06}, {"part": "SH", "count": 1, "distances_Å": {"Ta–S": 2.426}, "Hirshfeld_charge_e": -0.27, "Hirshfeld_spin": 0.06}, {"part": "SH", "count": 2, "distances_Å": {"Ta–S": 2.409}, "Hirshfeld_charge_e": -0.26, "Hirshfeld_spin": 0.05}], "angles_degrees": {"S–Ta–S": [86, 87, 88, 94, 99, 115, 116, 129, 167]}, "zero_point_energy_eV": 1.294, "atoms_Å": "Ta 0.000 0.000 0.000; S -0.196 0.368 -2.366; H -1.314 -0.365 -2.459; S -2.015 -1.334 0.354; H -2.934 -0.383 0.585; S 2.065 1.256 0.208; H 2.979 0.320 -0.091; S 1.279 -1.941 0.633; H 0.314 -2.869 0.730; S -1.042 1.654 1.407; H -0.056 2.557 1.530"}}], "notes_on_the_results": {"doubts": ["The triplet of Ta(SH)4⁻ lies too close to its singlet to be sure of its spin.", "In ωB97M-V, Ta(SH)4⁻ is a mixture of spins (⟨S²⟩ is 0.45, against 0.00 for a pure singlet), and no energy is corrected for that."]}, "run_times": ["search over shapes, conformers and spins, with the learned potential OrbMol-v2, 2 runs (9 to 11 atoms): 31 to 50 s each on 4 vCPUs (AMD EPYC).", "ωB97X-D3(BJ) relaxations of a neutral species, with its vibrations, and its single points in four functionals and with spin–orbit coupling, and its ions at that structure, its Hartree–Fock orbitals and its dipole in small fields, in PySCF, 2 runs (9 to 11 atoms): 1,228 to 2,126 s each on 8 vCPUs (AMD EPYC, Intel Xeon).", "CCSD(T) in a quadruple-zeta basis, in PySCF, 6 runs (11 atoms): 618 to 8,616 s each on 32 vCPUs (AMD EPYC, Intel Xeon).", "search over the ions' shapes, conformers and spins, with the learned potential OrbMol-v2, 2 runs (9 to 11 atoms): 59 to 86 s each on 4 vCPUs (AMD EPYC).", "ωB97X-D3(BJ) relaxations of a cation, with its vibrations, and its single points in four functionals and with spin–orbit coupling, in PySCF, 2 runs (9 to 11 atoms): 631 to 2,038 s each on 8 vCPUs (AMD EPYC, Intel Xeon).", "ωB97X-D3(BJ) relaxations of an anion, with its vibrations, and its single points in four functionals and with spin–orbit coupling, in PySCF, 2 runs (9 to 11 atoms): 2,351 to 2,954 s each on 8 vCPUs (AMD EPYC).", "CCSD(T) in a quadruple-zeta basis, in PySCF, 6 runs (9 atoms): 331 to 3,991 s each on 16 vCPUs (AMD EPYC, Intel Xeon).", "ωB97X-D3(BJ) relaxations of a neutral species, with its vibrations, and its single points in four functionals and with spin–orbit coupling, and its ions at that structure, its Hartree–Fock orbitals and its dipole in small fields, in PySCF (2 atoms): 40 s on 4 vCPUs (AMD EPYC).", "CCSD(T) in a quadruple-zeta basis, in PySCF, 3 runs (2 atoms): 8 to 18 s each on 4 vCPUs (AMD EPYC).", "ωB97X-D3(BJ) relaxations of a cation, with its vibrations, and its single points in four functionals and with spin–orbit coupling, in PySCF (2 atoms): 25 s on 4 vCPUs (AMD EPYC).", "ωB97X-D3(BJ) relaxations of an anion, with its vibrations, and its single points in four functionals and with spin–orbit coupling, in PySCF (2 atoms): 28 s on 4 vCPUs (AMD EPYC)."]}